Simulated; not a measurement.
{"formula": "CsF2", "space_group": "I4/mmm", "property": "magnetic ground state among collinear orders", "method": {"name": "r²SCAN", "program": "dft", "known_error": "On insulators without a U in our tests, it told rightly whether a magnet has a net moment or is an antiferromagnet in 124 of 135, missed measured ordered moments by 0.4 μB on average, and gave an order to 9 of 22 that really have none. Its competing phases and elements may have used any of our builds. Put on one zero, their energies agreed within 0.13 meV per atom in nine of ten, but about one magnetic run in fifty ended in another state."}, "notes": ["The moments are spins alone, and a site's is that within a sphere whose radius is about 0.4 of its atom's shortest bond.", "Where the moments lie on non-metals, the gap in r²SCAN can be far narrower than a hybrid functional's."], "caution": "Some of these results are doubtful; see the notes after them.", "structure": {"cell": {"a": 4.18, "c": 7.905}, "sites": [["Cs", "2a", 0, 0, 0], ["F", "4e", 0, 0, 0.3762]], "relaxed_in": "r²SCAN", "starting_structure": "a calculated one from the Alexandria database"}, "values": {"magnetic_order": "antiferromagnetic", "kind_of_order_is_decided_in_this_method": true, "net_moment_μB_per_formula_unit": 0.0, "site_moments_μB": {"F": [0.48, -0.48]}, "list_of_orders": [{"order": "the ground state's order (spins opposed in half of the F–F pairs at 3.57 Å, half at 4.18 Å and all at 5.95 Å)", "energy_meV_per_magnetic_atom": -1.3}, {"order": "spins opposed in half of the F–F pairs at 3.57 Å, none at 4.18 Å and all at 5.95 Å", "energy_meV_per_magnetic_atom": -1.3}, {"order": "spins opposed in half of the F–F pairs at 3.57 Å, all at 4.18 Å and all at 5.95 Å", "energy_meV_per_magnetic_atom": -1.3}, {"order": "spins opposed in half of the F–F pairs at 3.57 Å, half at 4.18 Å and none at 5.95 Å", "energy_meV_per_magnetic_atom": 0.0}, {"order": "parallel spins", "energy_meV_per_magnetic_atom": 0}]}, "ground_state": {"method": "r²SCAN", "program": "dft", "energy_above_hull_meV_per_atom": 0}, "notes_on_the_results": {"notes": ["By their coarse meshes of k-points, the list's energies can be several meV off.", "Spins are parallel out to 1.96 Å, and opposed in half of the F–F pairs at 3.57 Å and in half at 4.18 Å. The spins form (101) layers 0.9 to 2.8 Å apart, two up and two down.", "This is the lowest state found from 12 collinear starts. The list's distances and energies, per F, are from rougher runs with fewer k-points, on the structure relaxed from parallel spins. With the full k-points, and relaxed only where that promised a gain, this state lies 1.3 meV per F below parallel spins. Relaxing this order promised next to no gain, so its structure is the one to which the parallel start relaxed. The list leaves out further states, from 0.0 up."]}}